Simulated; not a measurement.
{"formula": "TiGe2F8", "space_group": "C2/m", "property": "refractive index and optical absorption", "method": {"name": "r²SCAN+U+rVV10 by independent particles, moved to HSE06's gap, without excitons, local fields, phonons or spin–orbit coupling", "program": "dft", "known_error": "In our tests on 54 crystals with direct gaps over 1.2 eV, it missed the refractive index measured below the gap by 3% on average, while Abbe numbers were about a quarter too high, and absorption near the edge was often only half the measured."}, "notes": ["Local fields would lower the index and the absorption most for light polarised perpendicular to its layers. In our tests on four layered semiconductors, that index less the one within the layers was 0.2 to 0.6 too high, so a large birefringence may be half the real one, and a small one many times too small or of the wrong sign.", "The onsets share the error of HSE06's gap. We have no test on such crystals, and in our tests on other compounds of early transition metals HSE06 was usually wider than the measured gap, mostly an edge of absorption, by 0.4 to 1.0 eV.", "Coordinates of k are in the reciprocal axes of the conventional cell.", "The remaining notes are on the crystal's structure and ground state.", "In our tests on five chlorides and bromides, the gap in r²SCAN with a U was up to 1.5 eV too narrow. We have tested no fluoride, whose gap may be several eV too narrow."], "values": {"refractive_index_at_long_wavelengths": 1.73, "electronic_permittivity": 3.0, "refractive_index_at_589_nm": 1.77, "refractive_index_at_589_nm_by_polarisation": {"nearly perpendicular to the ab plane": 1.72, "at 6° from a": 1.79, "along b": 1.81}, "birefringence_at_long_wavelengths": 0.079, "birefringence_at_589_nm": 0.092, "abbe_number": 23, "onset_of_direct_absorption_at_1_per_μm_eV": 3.87, "onset_above_band_gap_eV": 0.05, "onset_of_direct_absorption_at_10_per_μm_eV": 4.01, "direct_absorption_at_589_nm_per_μm": 0, "efficiency_of_an_ideal_solar_cell_0.5_μm_thick_by_direct_absorption_percent": 0.1}, "structure": {"cell": {"a": 9.153, "b": 7.035, "c": 5.028, "beta": 105.05}, "sites": [["Ti", "2a", 0, 0, 0], ["Ge", "4i", 0.3533, 0, 0.7223], ["F", "4i", 0.1253, 0, 0.755], ["F", "4i", 0.3906, 0, 0.1005], ["F", "8j", 0.1218, 0.188, 0.2123]], "relaxed_in": "r²SCAN+U+rVV10 (U = 1.4 eV on Ti)", "starting_structure": "a calculated one from the Alexandria database"}, "ground_state": {"method": "r²SCAN+U+rVV10", "program": "dft", "energy_above_hull_meV_per_atom": 31, "magnetic_order": "none"}, "notes_on_the_results": {"notes": ["Every transition is moved up by 0.90 eV, which makes the least direct gap 3.87 eV, as in HSE06. The band gap in HSE06 is 3.82 eV, and without phonons nothing is absorbed between the two.", "The transition across r²SCAN+U+rVV10's least direct gap, at the zone-boundary point k = (1, 0, −0.5), is weak: its Kane energy 2|p|²/m is 0.45 eV, as a mean over polarisations. That is summed over the 2 transitions within about 0.03 eV of the lowest. The first transition at that point whose mean Kane energy is 1 eV or more lies 1.53 eV higher.", "The polarisations' onsets lie close together: their spread, from where one reaches 1 per μm to where all do, is 0.07 eV.", "Up to 11 eV, the mean ε₂, smoothed by 0.1 eV, has 6 peaks, of which the lowest in energy and the most prominent are 1.2 at 4.1 eV, 4.7 at 7.2 eV, 3.4 at 9.3 eV and 3.0 at 10.5 eV."]}, "run_times": {"this_property": ["HSE06 single point with band energies (11 atoms, 60 k-points, bands at 8 k-points): 20 s on 16 vCPUs (AMD EPYC).", "r²SCAN+U+rVV10 single point with independent-particle optics, 2 runs (11 atoms, 256 k-points): 14 s (1 k-point for the optics, 23 empty bands) and 2.2 min (39 empty bands, k·p interpolation between the k-points) on 16 vCPUs (AMD EPYC).", "Together these used 44 vCPU-minutes."]}}